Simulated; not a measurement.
{"formula": "Mg14HfSb", "space_group": "Amm2", "property": "orbital make-up of the electronic states", "method": {"name": "r²SCAN, with Löwdin's projections of the states", "program": "our DFT code", "known_error": "In our tests on 61 crystals, our DFT code and VASP agreed within 0.05 eV on a centre and 1 point on a share nine times in ten, but another choice of orbitals often changes a share by 10 to 60% of itself, and typically moves a centre by 0.1 eV, or by 0.3 for an early metal's d and 0.7 for a metal's p."}, "notes": ["Our DFT code projects the states on free atoms' orbitals, made orthogonal by Löwdin's method, and our own script averages over energy, so counts and shares are approximate.", "A shell's centre is the mean energy of the middle 80% of its filled states, over all its element's atoms, and its marks are the means around their 10% and 90% points. Its count includes its share of the bonds, so a formally empty shell has one too.", "Energies are from the Fermi level, and states are counted down to −17 eV. A shell may have gaps between its marks, so its centre is a mean and needn't be a level. Weight in a distant band can pull a mark far out, and the centre too.", "Densities of states are of both spins, and are converged to about 5%, except beside narrow peaks and in dips. Those at the Fermi level are averaged over about 0.1 eV, so beside a steep edge they take in its tail.", "These states are calculated without spin–orbit coupling, which would split Hf 5d and Sb 5p."], "caution": "Some of these results are doubtful; see the notes after them.", "structure": {"cell": {"a": 10.394, "b": 6.184, "c": 11.082}, "sites": [["Mg", "2a", 0, 0, 0.0001], ["Mg", "2a", 0, 0, 0.5], ["Mg", "4c", 0.2491, 0, 0.1633], ["Mg", "4c", 0.2501, 0, 0.6604], ["Mg", "4d", 0, 0.2503, 0.75], ["Mg", "4e", 0.5, 0.2478, 0.7496], ["Mg", "8f", 0.2488, 0.2453, 0.4126], ["Hf", "2b", 0.5, 0, 0.5005], ["Sb", "2b", 0.5, 0, -0.0004]], "relaxed_in": "r²SCAN", "starting_structure": "a calculated one from the Alexandria database"}, "values": {"filled_shells": {"Hf 5d": {"electrons_per_atom": 3.8, "centre_eV": -1.56, "lower_mark_eV": -4.1, "upper_mark_eV": -0.3}, "Sb 5s": {"electrons_per_atom": 1.8, "centre_eV": -10.13, "lower_mark_eV": -10.6, "upper_mark_eV": -5.3}, "Sb 5p": {"electrons_per_atom": 4.4, "centre_eV": -3.74, "lower_mark_eV": -5.7, "upper_mark_eV": -1.5}}, "states_at_the_fermi_level_per_eV_per_atom": 0.46, "mean_states_per_eV_per_atom_in_ranges_from_the_fermi_level": {"−1.5 to 0 eV": 0.42, "−0.3 to 0 eV": 0.42, "0 to 0.3 eV": 0.49, "0 to 1.5 eV": 0.48}, "shares_at_the_fermi_level_percent": {"Hf 5d": 23, "Sb 5p": 3, "the rest": 73}, "states_at_the_fermi_level_per_eV_per_atom_of_its_element": {"Hf 5d": 1.71, "Sb 5s": 0.016, "Sb 5p": 0.25}}, "ground_state": {"method": "r²SCAN", "program": "our DFT code", "energy_above_hull_meV_per_atom": 92, "magnetic_order": "none"}, "notes_on_the_results": {"notes": ["Within 1.5 eV of the Fermi level the density of states, per eV and atom and averaged over about 0.1 eV, is highest (0.57) at +1.05 eV. Within 1.5 eV of the Fermi level it is lowest (0.32) at −0.95 eV.", "The rest of the states lies in shells that aren't named, such as most elements' outer s, or in no orbital, as between the atoms. At the Fermi level it is so large that the named shells are a poor description. Most metals' empty p shells aren't projected on, so their neighbours' counts and shares take in part of that weight.", "The remaining notes are on the crystal's structure and ground state.", "Learned potentials relaxed some other structures of this formula and put them higher, and DFT didn't calculate them, so one may still be lower."]}, "run_times": {"this_property": ["Our DFT code, r²SCAN single point with density of states (16 atoms, 196 k-points, 1,008-point k-mesh for the density of states): 90 s on 16 vCPUs (Intel Xeon)."]}}